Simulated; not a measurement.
{"series": "Core levels after a step on several surfaces: first Zr(NEtMe)₄ binds at X–H and loses NEtMe as HNEtMe; and in this step H₂O replaces the grafted group's NEtMe with OH, releasing HNEtMe", "what_changes": "the surface", "about": "These values are gathered from the members' own records, and the series may have further members that aren't given here. A pair of members is compared in the methods that have both. The methods disagree on it if two put it in opposite orders, each by more than any stated margin, and it's otherwise too close to tell if one is within that margin. Signs are counted likewise. A percentage is null where the mean size is within the margin. Agreement between methods doesn't show that they're right.", "quantities": [{"quantity": "Zr 3d5/2 binding energy from the clean face's vacuum level, in eV", "methods_and_checks": ["Plane-wave PAW DFT in VASP 6.6.1, as the difference of total energies with and without a core hole, corrected on a surface for the hole's periodic images. Each functional takes the same structure, which r²SCAN+rVV10 in our DFT code relaxed, mostly from a learned potential's proposal. Each element's binding energies are tied to one measured line, so the functionals' agreement on their size shows little, and it's their changes between members that test them. The runs have a frozen core, and on our test molecules r²SCAN's 2p shifts of Al, Si, P and S were on average 6 to 7% larger than all-electron PySCF's, by up to 0.6 eV, and some metals' were off by as large a share or more. A small shift whose initial- and final-state parts nearly cancel can be off by a larger one. A member with unlike atoms of an element gives the sort that its note names. Unless the quantity names an element, that atom can be of another element from one member to the next, as the one that binds comes first. Outside metals each face has its own zero, its vacuum level, so a change of binding energy between faces includes that of their potentials, and spectra wouldn't show it as it stands. Members can differ in their site and coverage, and their own records have the known errors."], "members": [{"member": "amorphous InGaZnO₄ with 6.9 OH per nm²", "note": "3d5/2 of Zr in C6H17N2OZr, bonded to 2 N and O, and to 2 O of the surface; its own record has a doubt; its sort is unchecked against measurements", "r²SCAN": 185.78, "HSE06": 185.83, "PBEsol": 185.43}, {"member": "hydroxylated hexagonal La₂O₃(0001), with 10.0 OH per nm²", "note": "3d5/2 of Zr in C6H17N2OZr, bonded to 2 N and O, and to 2 O of the surface; its own record has a doubt; its sort is unchecked against measurements. Its energy was slow to settle, as La₂O₃'s is without a hole too.", "r²SCAN": 184.42, "HSE06": 184.44, "PBEsol": 184.08}, {"member": "hydroxylated monoclinic ZrO₂(-111), with 4.5 bridging OH per nm²", "note": "3d5/2 of Zr in C6H17N2OZr, bonded to 2 N and O, and to 2 O of the surface; its sort is unchecked against measurements", "r²SCAN": 185.59, "HSE06": 185.6, "PBEsol": 185.31}, {"member": "α-cristobalite SiO₂(101) with 4.9 single silanols per nm²", "note": "3d5/2 of Zr in C6H17N2OZr, bonded to 2 N and O, and to 2 O of the surface; its sort is unchecked against measurements", "r²SCAN": 186.31, "HSE06": 186.33, "PBEsol": 186.0}], "agreement": {"margin": 0.1, "all methods": {"on_each_member's_sign": {"agree": 4, "disagree": 0}, "on_each_pair's_order": {"agree": 6, "disagree": 0}}, "HSE06 against r²SCAN": {"on_each_member's_sign": {"agree": 4, "disagree": 0}, "on_each_pair's_order": {"agree": 6, "disagree": 0}, "mean_difference": 0.025, "mean_absolute_difference_as_percent_of_the_mean_size": 0.0, "mean_absolute_difference_in_changes_between_members_as_percent_of_their_mean_size": 2.0}, "PBEsol against r²SCAN": {"on_each_member's_sign": {"agree": 4, "disagree": 0}, "on_each_pair's_order": {"agree": 6, "disagree": 0}, "mean_difference": -0.32, "mean_absolute_difference_as_percent_of_the_mean_size": 0.2, "mean_absolute_difference_in_changes_between_members_as_percent_of_their_mean_size": 4.1}}}, {"quantity": "O 1s binding energy from the clean face's vacuum level, in eV", "methods_and_checks": ["Plane-wave PAW DFT in VASP 6.6.1, as the difference of total energies with and without a core hole, corrected on a surface for the hole's periodic images. Each functional takes the same structure, which r²SCAN+rVV10 in our DFT code relaxed, mostly from a learned potential's proposal. Each element's binding energies are tied to one measured line, so the functionals' agreement on their size shows little, and it's their changes between members that test them. The runs have a frozen core, and on our test molecules r²SCAN's 2p shifts of Al, Si, P and S were on average 6 to 7% larger than all-electron PySCF's, by up to 0.6 eV, and some metals' were off by as large a share or more. A small shift whose initial- and final-state parts nearly cancel can be off by a larger one. A member with unlike atoms of an element gives the sort that its note names. Unless the quantity names an element, that atom can be of another element from one member to the next, as the one that binds comes first. Outside metals each face has its own zero, its vacuum level, so a change of binding energy between faces includes that of their potentials, and spectra wouldn't show it as it stands. Members can differ in their site and coverage, and their own records have the known errors."], "members": [{"member": "amorphous InGaZnO₄ with 6.9 OH per nm²", "note": "1s of O in C6H17N2OZr, bonded to H and Zr, and to Zn of the surface; its own record has a doubt; its sort is unchecked against measurements", "r²SCAN": 535.83, "HSE06": 535.85, "PBEsol": 535.84}, {"member": "hydroxylated hexagonal La₂O₃(0001), with 10.0 OH per nm²", "note": "1s of O in C6H17N2OZr, bonded to H and Zr, and to La of the surface; its own record has a doubt; its sort is unchecked against measurements. Its energy was slow to settle, as La₂O₃'s is without a hole too.", "r²SCAN": 535.05, "HSE06": 535.03, "PBEsol": 535.05}, {"member": "hydroxylated monoclinic ZrO₂(-111), with 4.5 bridging OH per nm²", "note": "1s of O in C6H17N2OZr, bonded to H and Zr, and to Zr of the surface; its sort is unchecked against measurements", "r²SCAN": 536.53, "HSE06": 536.54, "PBEsol": 536.54}, {"member": "α-cristobalite SiO₂(101) with 4.9 single silanols per nm²", "note": "1s of O in C6H17N2OZr, bonded to H and Zr; its sort is unchecked against measurements", "r²SCAN": 536.98, "HSE06": 536.97, "PBEsol": 537.0}], "agreement": {"margin": 0.1, "all methods": {"on_each_member's_sign": {"agree": 4, "disagree": 0}, "on_each_pair's_order": {"agree": 6, "disagree": 0}}, "HSE06 against r²SCAN": {"on_each_member's_sign": {"agree": 4, "disagree": 0}, "on_each_pair's_order": {"agree": 6, "disagree": 0}, "mean_difference": 0.0, "mean_absolute_difference_as_percent_of_the_mean_size": 0.0, "mean_absolute_difference_in_changes_between_members_as_percent_of_their_mean_size": 2.2}, "PBEsol against r²SCAN": {"on_each_member's_sign": {"agree": 4, "disagree": 0}, "on_each_pair's_order": {"agree": 6, "disagree": 0}, "mean_difference": 0.01, "mean_absolute_difference_as_percent_of_the_mean_size": 0.0, "mean_absolute_difference_in_changes_between_members_as_percent_of_their_mean_size": 0.9}}}, {"quantity": "N 1s binding energy from the clean face's vacuum level, in eV", "methods_and_checks": ["Plane-wave PAW DFT in VASP 6.6.1, as the difference of total energies with and without a core hole, corrected on a surface for the hole's periodic images. Each functional takes the same structure, which r²SCAN+rVV10 in our DFT code relaxed, mostly from a learned potential's proposal. Each element's binding energies are tied to one measured line, so the functionals' agreement on their size shows little, and it's their changes between members that test them. The runs have a frozen core, and on our test molecules r²SCAN's 2p shifts of Al, Si, P and S were on average 6 to 7% larger than all-electron PySCF's, by up to 0.6 eV, and some metals' were off by as large a share or more. A small shift whose initial- and final-state parts nearly cancel can be off by a larger one. A member with unlike atoms of an element gives the sort that its note names. Unless the quantity names an element, that atom can be of another element from one member to the next, as the one that binds comes first. Outside metals each face has its own zero, its vacuum level, so a change of binding energy between faces includes that of their potentials, and spectra wouldn't show it as it stands. Members can differ in their site and coverage, and their own records have the known errors."], "members": [{"member": "amorphous InGaZnO₄ with 6.9 OH per nm²", "note": "1s of N in C6H17N2OZr, bonded to 2 C and Zr, and to Ga of the surface; its own record has a doubt; its sort is unchecked against measurements", "r²SCAN": 403.48, "HSE06": 403.64, "PBEsol": 403.59}, {"member": "hydroxylated hexagonal La₂O₃(0001), with 10.0 OH per nm²", "note": "1s of N in C6H17N2OZr, bonded to 2 C and Zr; its own record has a doubt; its sort is unchecked against measurements. Its energy was slow to settle, as La₂O₃'s is without a hole too.", "r²SCAN": 401.1, "HSE06": 401.14, "PBEsol": 401.24}, {"member": "hydroxylated monoclinic ZrO₂(-111), with 4.5 bridging OH per nm²", "note": "1s of N in C6H17N2OZr, bonded to 2 C and Zr, and to Zr of the surface; its sort is unchecked against measurements", "r²SCAN": 402.71, "HSE06": 402.82, "PBEsol": 402.88}, {"member": "α-cristobalite SiO₂(101) with 4.9 single silanols per nm²", "note": "1s of N in C6H17N2OZr, bonded to 2 C and Zr; its sort is unchecked against measurements", "r²SCAN": 402.74, "HSE06": 402.76, "PBEsol": 402.92}], "agreement": {"margin": 0.1, "all methods": {"on_each_member's_sign": {"agree": 4, "disagree": 0}, "on_each_pair's_order": {"agree": 5, "disagree": 0, "too_close_to_tell": 1}}, "HSE06 against r²SCAN": {"on_each_member's_sign": {"agree": 4, "disagree": 0}, "on_each_pair's_order": {"agree": 5, "disagree": 0, "too_close_to_tell": 1}, "mean_difference": 0.0825, "mean_absolute_difference_as_percent_of_the_mean_size": 0.0, "mean_absolute_difference_in_changes_between_members_as_percent_of_their_mean_size": 6.8}, "PBEsol against r²SCAN": {"on_each_member's_sign": {"agree": 4, "disagree": 0}, "on_each_pair's_order": {"agree": 5, "disagree": 0, "too_close_to_tell": 1}, "mean_difference": 0.15, "mean_absolute_difference_as_percent_of_the_mean_size": 0.0, "mean_absolute_difference_in_changes_between_members_as_percent_of_their_mean_size": 3.3}}}, {"quantity": "C 1s binding energy from the clean face's vacuum level, in eV", "methods_and_checks": ["Plane-wave PAW DFT in VASP 6.6.1, as the difference of total energies with and without a core hole, corrected on a surface for the hole's periodic images. Each functional takes the same structure, which r²SCAN+rVV10 in our DFT code relaxed, mostly from a learned potential's proposal. Each element's binding energies are tied to one measured line, so the functionals' agreement on their size shows little, and it's their changes between members that test them. The runs have a frozen core, and on our test molecules r²SCAN's 2p shifts of Al, Si, P and S were on average 6 to 7% larger than all-electron PySCF's, by up to 0.6 eV, and some metals' were off by as large a share or more. A small shift whose initial- and final-state parts nearly cancel can be off by a larger one. A member with unlike atoms of an element gives the sort that its note names. Unless the quantity names an element, that atom can be of another element from one member to the next, as the one that binds comes first. Outside metals each face has its own zero, its vacuum level, so a change of binding energy between faces includes that of their potentials, and spectra wouldn't show it as it stands. Members can differ in their site and coverage, and their own records have the known errors."], "members": [{"member": "amorphous InGaZnO₄ with 6.9 OH per nm²", "note": "1s of C in C6H17N2OZr, bonded to 3 H and N; its own record has a doubt; its sort is unchecked against measurements", "r²SCAN": 290.48, "HSE06": 290.56, "PBEsol": 290.36}, {"member": "hydroxylated hexagonal La₂O₃(0001), with 10.0 OH per nm²", "note": "1s of C in C6H17N2OZr, bonded to 3 H and N; its own record has a doubt; its sort is unchecked against measurements. Its energy was slow to settle, as La₂O₃'s is without a hole too.", "r²SCAN": 289.25, "HSE06": 289.28, "PBEsol": 289.19}, {"member": "hydroxylated monoclinic ZrO₂(-111), with 4.5 bridging OH per nm²", "note": "1s of C in C6H17N2OZr, bonded to 3 H and N; its sort is unchecked against measurements", "r²SCAN": 290.16, "HSE06": 290.2, "PBEsol": 290.11}, {"member": "α-cristobalite SiO₂(101) with 4.9 single silanols per nm²", "note": "1s of C in C6H17N2OZr, bonded to 2 H, N and C; its sort is unchecked against measurements", "r²SCAN": 290.64, "HSE06": 290.67, "PBEsol": 290.64}], "agreement": {"margin": 0.1, "all methods": {"on_each_member's_sign": {"agree": 4, "disagree": 0}, "on_each_pair's_order": {"agree": 6, "disagree": 0}}, "HSE06 against r²SCAN": {"on_each_member's_sign": {"agree": 4, "disagree": 0}, "on_each_pair's_order": {"agree": 6, "disagree": 0}, "mean_difference": 0.045, "mean_absolute_difference_as_percent_of_the_mean_size": 0.0, "mean_absolute_difference_in_changes_between_members_as_percent_of_their_mean_size": 3.6}, "PBEsol against r²SCAN": {"on_each_member's_sign": {"agree": 4, "disagree": 0}, "on_each_pair's_order": {"agree": 6, "disagree": 0}, "mean_difference": -0.0575, "mean_absolute_difference_as_percent_of_the_mean_size": 0.0, "mean_absolute_difference_in_changes_between_members_as_percent_of_their_mean_size": 8.2}}}, {"quantity": "shift from the substrate's own line, of a surface atom that the species has changed, in eV", "methods_and_checks": ["Plane-wave PAW DFT in VASP 6.6.1, as the difference of total energies with and without a core hole, corrected on a surface for the hole's periodic images. Each functional takes the same structure, which r²SCAN+rVV10 in our DFT code relaxed, mostly from a learned potential's proposal. Each element's binding energies are tied to one measured line, so the functionals' agreement on their size shows little, and it's their changes between members that test them. The runs have a frozen core, and on our test molecules r²SCAN's 2p shifts of Al, Si, P and S were on average 6 to 7% larger than all-electron PySCF's, by up to 0.6 eV, and some metals' were off by as large a share or more. A small shift whose initial- and final-state parts nearly cancel can be off by a larger one. A member with unlike atoms of an element gives the sort that its note names. Unless the quantity names an element, that atom can be of another element from one member to the next, as the one that binds comes first. Outside metals each face has its own zero, its vacuum level, so a change of binding energy between faces includes that of their potentials, and spectra wouldn't show it as it stands. Members can differ in their site and coverage, and their own records have the known errors."], "members": [{"member": "amorphous InGaZnO₄ with 6.9 OH per nm²", "note": "1s of surface O bonded to Ga, and to Zr of the species; its own record has a doubt; its sort is unchecked against measurements", "r²SCAN": 0.19, "HSE06": 0.21, "PBEsol": 0.19}, {"member": "hydroxylated hexagonal La₂O₃(0001), with 10.0 OH per nm²", "note": "1s of surface O bonded to 3 La, and to Zr of the species; its own record has a doubt; its sort is unchecked against measurements. Its energy was slow to settle, as La₂O₃'s is without a hole too.", "r²SCAN": 1.08, "HSE06": 1.12, "PBEsol": 0.97}, {"member": "hydroxylated monoclinic ZrO₂(-111), with 4.5 bridging OH per nm²", "note": "3d5/2 of surface Zr bonded to 6 O, and to O of the species; its sort is unchecked against measurements", "r²SCAN": 0.0, "HSE06": 0.01, "PBEsol": 0.0}, {"member": "α-cristobalite SiO₂(101) with 4.9 single silanols per nm²", "note": "1s of surface O bonded to Si, and to Zr of the species; its sort is unchecked against measurements", "r²SCAN": -1.73, "HSE06": -1.72, "PBEsol": -1.66}], "agreement": {"margin": 0.1, "all methods": {"on_each_member's_sign": {"agree": 3, "disagree": 0, "too_close_to_tell": 1}, "on_each_pair's_order": {"agree": 6, "disagree": 0}}, "HSE06 against r²SCAN": {"on_each_member's_sign": {"agree": 3, "disagree": 0, "too_close_to_tell": 1}, "on_each_pair's_order": {"agree": 6, "disagree": 0}, "mean_difference": 0.02, "mean_absolute_difference_as_percent_of_the_mean_size": 2.7, "mean_absolute_difference_in_changes_between_members_as_percent_of_their_mean_size": 1.2}, "PBEsol against r²SCAN": {"on_each_member's_sign": {"agree": 3, "disagree": 0, "too_close_to_tell": 1}, "on_each_pair's_order": {"agree": 6, "disagree": 0}, "mean_difference": -0.01, "mean_absolute_difference_as_percent_of_the_mean_size": 6.0, "mean_absolute_difference_in_changes_between_members_as_percent_of_their_mean_size": 6.3}}}]}